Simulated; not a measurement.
{"formula": "K2CoSe2", "space_group": "Ibam", "property": "band gap and magnetic moments under pressure", "method": {"name": "r²SCAN+rVV10, from cells of slightly less and more volume with the shape and atoms relaxed, at 0 K", "program": "dft", "known_error": "In our tests of r²SCAN on nine mostly stiff crystals without moments, the gap's dE/d ln V was on average 1.0 eV from the measured one and its dE/dP 7 meV per GPa, though a soft crystal's error per GPa can be many times that, and those tests say nothing of a magnet's slopes."}, "notes": ["The remaining notes are on the crystal's structure and ground state.", "Without a U, the gap in r²SCAN+rVV10 of a compound with moments on an open d shell can be several times too narrow.", "r²SCAN+rVV10 can choose the wrong magnetic order, or give one to a crystal that really has none."], "caution": "Some of these results are doubtful; see the notes after them.", "values": {"gap_slope_with_pressure_meV_per_GPa": -19.6, "gap_slope_with_log_volume_eV": 0.53, "least_direct_gap_slope_with_log_volume_eV": 0.6, "log_moment_slope_with_log_volume": 0.19, "hydrostatic_bulk_modulus_GPa": 27.1}, "structure": {"cell": {"a": 6.852, "b": 13.048, "c": 6.302}, "sites": [["K", "8j", 0.1692, 0.3551, 0], ["Co", "4a", 0, 0, 0.25], ["Se", "8j", 0.1871, 0.1033, 0]], "relaxed_in": "r²SCAN+rVV10", "starting_structure": "a calculated one from the Materials Project"}, "ground_state": {"method": "r²SCAN+rVV10", "program": "dft", "energy_above_hull_meV_per_atom": 0, "band_gap_eV": 1.55, "magnetic_order": "antiferromagnetic"}, "notes_on_the_results": {"notes": ["With 2% less and more volume (steps of 0.02 in ln V), and the shape and atoms relaxed, in the same magnetic order, the pressure changes by +0.57 and −0.52 GPa, which is a bulk modulus of 27.1 GPa. Each 1% of volume changes a by 0.39%, b by 0.32% and c by 0.29%.", "The r²SCAN+rVV10 gap changes by −11 meV when squeezed and by +11 meV when stretched, so dE/d ln V is 0.53 eV and dE/dP is −19.6 meV per GPa.", "The least direct gap changes by −12 meV when squeezed and by +12 meV when stretched, so its dE/d ln V is 0.60 eV and its dE/dP is −22.0 meV per GPa.", "The integral of the spin density's size, which is 0.52 μB per atom, changes by −0.38% when squeezed and by +0.38% when stretched, so d ln m/d ln V is 0.19.", "A slope of under 1 eV in the volume is within the method's error, so even its sign is unsure."]}, "run_times": {"this_property": ["r²SCAN+rVV10 relaxation in a fixed cell, 6 runs (10 atoms, 128 k-points, spin-polarised): from 22 s (1 step) to 35 s (3 steps) on 16 vCPUs (AMD EPYC), summing to 2.9 min.", "r²SCAN+rVV10 single point with band energies, 3 runs (10 atoms, 128 k-points, spin-polarised): from 22 s (bands at 39 k-points) to 33 s (bands at 48 k-points) on 16 vCPUs (AMD EPYC), summing to 79 s.", "Together these used 68 vCPU-minutes."]}}